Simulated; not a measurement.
{"formula": "Mg3Ni6Ga2", "space_group": "Im-3m", "property": "orbital make-up of the electronic states", "method": {"name": "r²SCAN, with Löwdin's projections of the states", "program": "our DFT code", "known_error": "In our tests on 61 crystals, our DFT code and VASP agreed within 0.05 eV on a centre and 1 point on a share nine times in ten, but another choice of orbitals often changes a share by 10 to 60% of itself, and typically moves a centre by 0.1 eV, or by 0.3 for an early metal's d and 0.7 for a metal's p."}, "notes": ["Our DFT code projects the states on free atoms' orbitals, made orthogonal by Löwdin's method, and our own script averages over energy, so counts and shares are approximate.", "A shell's centre is the mean energy of the middle 80% of its filled states, over all its element's atoms, and its marks are the means around their 10% and 90% points. Its count includes its share of the bonds, so a formally empty shell has one too.", "Energies are from the Fermi level, and states are counted down to −12 eV, or −17 for Ga 4s and Ga 4p. A shell may have gaps between its marks, so its centre is a mean and needn't be a level. Weight in a distant band can pull a mark far out, and the centre too.", "Densities of states are of both spins, and are converged to about 5%, except beside narrow peaks and in dips. Those at the Fermi level are averaged over about 0.1 eV, so beside a steep edge they take in its tail.", "The rest of the states lies in shells that aren't named, such as most elements' outer s, or in no orbital, as between the atoms. Most metals' empty p shells aren't projected on, so their neighbours' counts and shares take in part of that weight."], "structure": {"cell": {"a": 8.475}, "sites": [["Mg", "12e", 0.2904, 0, 0], ["Ni", "24h", 0, 0.3382, 0.3382], ["Ga", "8c", 0.25, 0.25, 0.25]], "relaxed_in": "r²SCAN", "starting_structure": "a calculated one from the Alexandria database"}, "values": {"filled_shells": {"Ni 3d": {"electrons_per_atom": 8.9, "centre_eV": -1.8, "lower_mark_eV": -3.4, "upper_mark_eV": -0.6}, "Ga 4s": {"electrons_per_atom": 1.4, "centre_eV": -7.22, "lower_mark_eV": -9.1, "upper_mark_eV": -2.4}, "Ga 4p": {"electrons_per_atom": 2.9, "centre_eV": -3.74, "lower_mark_eV": -6.0, "upper_mark_eV": -1.4}}, "states_at_the_fermi_level_per_eV_per_atom": 0.47, "mean_states_per_eV_per_atom_in_ranges_from_the_fermi_level": {"−1.5 to 0 eV": 1.55, "−0.3 to 0 eV": 0.55, "0 to 0.3 eV": 0.47, "0 to 1.5 eV": 0.41}, "shares_at_the_fermi_level_percent": {"Ni 3d": 65, "Ga 4p": 11, "Ga 4s": 2, "the rest": 22}, "states_at_the_fermi_level_per_eV_per_atom_of_its_element": {"Ni 3d": 0.56, "Ga 4s": 0.061, "Ga 4p": 0.28}}, "ground_state": {"method": "r²SCAN", "program": "our DFT code", "energy_above_hull_meV_per_atom": 52, "magnetic_order": "none"}, "notes_on_the_results": {"notes": ["Within 1.5 eV of the Fermi level the density of states, per eV and atom and averaged over about 0.1 eV, is highest (2.55) at −0.80 eV. It stays above half of that from −2.93 to −0.38 eV, which reaches beyond those 1.5 eV. Within 1.5 eV of the Fermi level it is lowest (0.31) at +0.75 eV."]}, "run_times": {"this_property": ["Our DFT code, r²SCAN single point with density of states (22 atoms, 6×6×6 k-mesh, 11×11×11 k-mesh for the density of states): 43 s on 16 vCPUs (Intel Xeon)."]}}